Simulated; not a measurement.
{"formula": "Cu2AsO5", "space_group": "Cmcm", "property": "magnetic ground state among collinear orders", "method": {"name": "r²SCAN", "program": "dft", "known_error": "On insulators without a U in our tests, it told rightly whether a magnet has a net moment or is an antiferromagnet in 124 of 135, missed measured ordered moments by 0.4 μB on average, and gave an order to 9 of 22 that really have none. Its competing phases and elements may have used any of our builds. Put on one zero, their energies agreed within 0.13 meV per atom in nine of ten, but about one magnetic run in fifty ended in another state."}, "notes": ["The moments are spins alone, and a site's is that within a sphere whose radius is about 0.4 of its atom's shortest bond.", "A label such as O2 counts that element's sites, in the structure's order."], "caution": "Some of these results are doubtful; see the notes after them.", "values": {"magnetic_order": "antiferromagnetic", "kind_of_order_is_decided_in_this_method": true, "net_moment_μB_per_formula_unit": 0.0, "site_moments_μB": {"Cu": [0.77, -0.77], "O2": [0.17, -0.17], "O3": [0.09, -0.09]}, "list_of_orders": [{"order": "the ground state's order (spins opposed in none of the Cu–Cu pairs at 3.12 Å, half at 3.15 Å, all at 3.25 Å and all at 3.79 Å)", "energy_meV_per_magnetic_atom": -40}, {"order": "spins opposed in none of the Cu–Cu pairs at 3.12 Å, half at 3.15 Å, none at 3.25 Å and all at 3.79 Å", "energy_meV_per_magnetic_atom": -33}, {"order": "parallel spins", "energy_meV_per_magnetic_atom": 0}, {"order": "spins opposed in none of the Cu–Cu pairs at 3.12 Å, none at 3.15 Å, all at 3.25 Å and none at 3.79 Å", "energy_meV_per_magnetic_atom": 0.8}]}, "structure": {"cell": {"a": 3.804, "b": 9.699, "c": 9.286}, "sites": [["Cu", "8f", 0, 0.1436, 0.077], ["As", "4c", 0, 0.8116, 0.25], ["O", "4c", 0, 0.2643, 0.25], ["O", "8f", 0, 0.064, 0.6146], ["O", "8f", 0, 0.3192, 0.6018]], "relaxed_in": "r²SCAN", "starting_structure": "a calculated one from the Alexandria database"}, "ground_state": {"method": "r²SCAN", "program": "dft", "energy_above_hull_meV_per_atom": 113}, "notes_on_the_results": {"notes": ["By their coarse meshes of k-points, the list's energies can be several meV off.", "Another structure of this formula, one from the Materials Project in space group P2_1/c, lies 75 meV per atom below the crystal.", "Spins are parallel out to 3.13 Å, and opposed in half of the Cu–Cu pairs at 3.15 Å and in all at 3.21 Å. The pairs that O bridges at over 140° are Cu–O–Cu at 3.80 Å (155°), all opposed.", "This is the lowest state found from 14 collinear starts. The list's distances and energies, per Cu, are from rougher runs with fewer k-points, on the structure relaxed from parallel spins. With the two compared states relaxed and with the full k-points, this state lies 51 meV per Cu below parallel spins. The list leaves out further states, from +6.3 up. In the list, the states at −33, 0 and +0.8 are metals.", "Without a U, the gap in r²SCAN of a compound with moments on an open d shell can be several times too narrow."]}}